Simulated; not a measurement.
{"formula": "Sc2PtAu6", "space_group": "C2/m", "property": "electric field gradients and quadrupole couplings", "method": {"name": "r²SCAN", "program": "dft", "known_error": "These runs use's own PAW data, which differ from the ground state's."}, "notes": ["The gradients are for atoms at rest. Vzz is the tensor's principal value of largest size. A coupling is the size of eQVzz/h, for the isotope's tabulated quadrupole moment Q (Stone, IAEA, INDC(NDS)-0833, 2021). A site's number counts its element's sites in the structure's order.", "Spin–orbit coupling is left out, which can move the gradients at and beside Pt and Au. In our tests it moved some heavy elements' by next to nothing, and Bi's in Bi₂Se₃ by over half.", "We haven't compared a gradient at Pt with measurement, so the known error doesn't cover it."], "caution": "Some of these results are doubtful; see the notes after them.", "values": {"sites": {"Sc": {"Vzz_1e21_V_per_m2": 0.88, "asymmetry": 0.47, "isotope": "45Sc", "quadrupole_coupling_size_MHz": 4.66, "highest_NQR_line_MHz": 0.975}, "Pt": {"Vzz_1e21_V_per_m2": -20.5, "asymmetry": 0.61}, "Au1": {"Vzz_1e21_V_per_m2": -15.6, "asymmetry": 0.33, "Vzz_axis": "towards a neighbouring Au", "isotope": "197Au", "quadrupole_coupling_size_MHz": 207, "highest_NQR_line_MHz": 105}, "Au2": {"Vzz_1e21_V_per_m2": -5.54, "asymmetry": 0.69, "Vzz_axis": "at 43° to its shortest bond (to Au)", "isotope": "197Au", "quadrupole_coupling_size_MHz": 73.3, "highest_NQR_line_MHz": 39.5}, "Au3": {"Vzz_1e21_V_per_m2": -4.9, "asymmetry": 0.76, "Vzz_axis": "along b", "isotope": "197Au", "quadrupole_coupling_size_MHz": 64.8, "highest_NQR_line_MHz": 35.4}}}, "structure": {"cell": {"a": 12.99, "b": 3.893, "c": 6.772, "beta": 111.87}, "sites": [["Sc", "4i", 0.4415, 0, 0.6855], ["Pt", "2a", 0, 0, 0], ["Au", "4i", 0.1035, 0, 0.6638], ["Au", "4i", 0.2252, 0, 0.3348], ["Au", "4i", 0.3363, 0, 0.9975]], "relaxed_in": "r²SCAN", "starting_structure": "a calculated one from the Alexandria database"}, "ground_state": {"method": "r²SCAN", "program": "dft", "energy_above_hull_meV_per_atom": 76, "magnetic_order": "none"}, "notes_on_the_results": {"notes": ["By Löwdin's projections in the DFT code, Au1's d orbitals hold 9.67 electrons, and dxy + dx²−y² − (dxz + dyz)/2 − dz² is −0.01, with z along the axis of Vzz; Au2's d orbitals hold 9.69 electrons, and dxy + dx²−y² − (dxz + dyz)/2 − dz² is 0.00, with z along the axis of Vzz; Au3's d orbitals hold 9.69 electrons, and dxy + dx²−y² − (dxz + dyz)/2 − dz² is −0.02, with z along the axis of Vzz. These counts move charge from anions to cations, so they compare only between sites with like neighbours, and to about 0.03 electron. A positive imbalance makes Vzz more positive, but uneven p orbitals, which aren't counted, often outweigh it.", "The gradient at Pt is what is left of large parts that cancel.", "The gradient at Au1, Au2 and Au3 is less sure than the known error says. Those of linear gold(I) were 11 to 38% too small, and those of square-planar gold(III) up to 1.9 mm/s off, most of all where the measured one is near zero.", "At Sc and Pt, a coarser mesh of k-points may change the gradient by up to a quarter, or by 0.04 × 10²¹ V/m² where it is small."]}, "run_times": {"this_property": ["r²SCAN single point with electric field gradients (9 atoms, 2,916 k-points): 87 s on 16 vCPUs (Intel Xeon).", "r²SCAN single point with electric field gradients on a coarser k-mesh as a check (9 atoms, 1,280 k-points): 2.6 min on 4 vCPUs (Intel Xeon).", "r²SCAN single point (9 atoms, 648 k-points): 11 s on 16 vCPUs (AMD EPYC).", "Together these used 37 vCPU-minutes."]}}